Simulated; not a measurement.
{"formula": "KAsSeS", "space_group": "Cc", "property": "relaxed structure and formation energy", "method": {"name": "r²SCAN+rVV10", "program": "dft"}, "notes": ["The hull is built from a list of measured and predicted phases of these elements, in the same method. Most of those were relaxed by a learned potential and then loosely by DFT, which in a few left the potential's cell as it was.", "The formation energy is relative to bcc K, grey As, trigonal Se and orthorhombic S₈.", "Our list of phases has no other structure of this formula, so none was compared.", "The gap in r²SCAN+rVV10 is typically 20 to 30% too narrow, by our tests."], "caution": "Some of these results are doubtful; see the notes after them.", "values": {"formation_energy_eV_per_atom": -0.742, "energy_above_hull_meV_per_atom": 7, "cohesive_energy_eV_per_atom": 3.18, "band_gap_eV": 1.75, "gap_is_direct": true, "least_direct_gap_eV": 1.75, "density_g_per_cm3": 3.21, "volume_Å3_per_atom": 29.12, "magnetic_order": "none", "dimensions_of_bonding": 3, "is_polar": true, "nearest_neighbours_Å": {"As–S": 2.15, "As–Se": 2.47, "K–S": 3.11}, "neighbours": {"K": "4 S at 3.11 to 3.18 Å, 2 Se at 3.38 and 3.46 Å and 1 As at 3.87 Å [1 more Se at 4.00 Å]", "As": "1 S at 2.15 Å, 2 Se at 2.47 and 2.49 Å and 1 K at 3.87 Å", "Se": "2 As at 2.47 and 2.49 Å (107° apart) and 2 K at 3.38 and 3.46 Å", "S": "1 As at 2.15 Å and 4 K at 3.11 to 3.18 Å"}, "lowest_mixture_of_other_formulas": [{"formula": "KAsS2", "space_group": "Cc", "share_of_atoms": 0.5, "formation_energy_eV_per_atom": -0.784, "structure_is_by_analogy": true}, {"formula": "KAsSe2", "space_group": "Cc", "share_of_atoms": 0.5, "formation_energy_eV_per_atom": -0.713, "structure_is_from": "the Materials Project"}], "energy_above_that_mixture_meV_per_atom": 7}, "structure": {"cell": {"a": 12.925, "b": 6.184, "c": 6.066, "beta": 106.03}, "sites": [["K", "4a", 0, 0.2374, 0], ["As", "4a", 0.2282, 0.2895, 0.651], ["Se", "4a", 0.2709, 0.3328, 0.0742], ["S", "4a", 0.0555, 0.2649, 0.5334]], "relaxed_in": "r²SCAN+rVV10", "before_relaxation": {"source": "a calculated one, made by putting other elements into a structure from the Materials Project or the Crystallography Open Database and relaxing it with the learned potential PET-OMat", "space_group": "Cc", "cell": {"a": 14.519, "b": 6.419, "c": 6.312, "beta": 112.32}, "sites": [["K", "4a", 0, 0.2338, 0], ["As", "4a", 0.2004, 0.2933, 0.6584], ["Se", "4a", 0.2445, 0.3425, 0.3139], ["S", "4a", 0.0382, 0.2713, 0.5319]]}}, "notes_on_the_results": {"notes": ["DFT reaches this structure both by itself and after a learned potential has taken the relaxation's first steps. No distortion of lower symmetry was looked for, except any that an order of spins or orbitals brings, so the crystal may be unstable against one.", "The crystal's relaxation moved far from the starting structure.", "Through its 2 Se and 1 S, As shares corners with 2 As (As–Se–As 107°). That count leaves out K.", "No moments survive from a start with parallel spins.", "The band gap is direct, at the zone-boundary point k = (0.5, 0.5, 0). Here k is in the reciprocal axes of the conventional cell."], "on_the_method": {"known_error": "On compounds with a large volume per atom in our tests, it missed measured formation enthalpies by 0.06 eV per atom and volumes by 1.7% on average. Its competing phases and elements may have used any of our builds. Put on one zero, their energies agreed within 0.13 meV per atom in nine of ten, but about one magnetic run in fifty ended in another state."}}, "run_times": {"relaxation_and_ground_state": ["The learned potential PET-MAD, first guess at the structure, which DFT may not use (8 atoms): 12 s on 4 vCPUs (Intel Xeon).", "r²SCAN+rVV10 single point, 3 runs (8 atoms): from 21 s (48 k-points, spin-polarised) to 26 s (180 k-points) on 4 vCPUs (Intel Xeon), summing to 68 s.", "r²SCAN+rVV10 relaxation (8 atoms, 48 k-points, 7 steps): 9 s on 16 vCPUs (Intel Xeon).", "r²SCAN+rVV10 relaxation, 2 runs (8 atoms, 30 k-points): 18 s (2 steps) and 24 s (9 steps) on 4 vCPUs (Intel Xeon).", "r²SCAN+rVV10 single point with band energies (8 atoms, 48 k-points, bands at 94 k-points): 14 s on 16 vCPUs (Intel Xeon).", "r²SCAN+rVV10 single point with band energies, 2 runs (8 atoms, 48 k-points): 15 s (bands at 15 k-points) and 23 s (bands at 53 k-points) on 4 vCPUs (Intel Xeon).", "Together these used 17 vCPU-minutes."]}}